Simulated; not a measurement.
{"formula": "ZnWO4", "space_group": "P2/c", "property": "dielectric response", "method": {"name": "r²SCAN perturbation theory, at 0 K", "program": "dft", "known_error": "In our tests against measurements, in r²SCAN, electronic permittivities under 5, in transition metals' compounds, were typically 10% off (4 crystals), and static ones under 20 were 4% off (85, mostly measured at room temperature)."}, "notes": ["The indices and the reflectance, at normal incidence, hold well below the gap and above the vibrations, and the polarisability is by Clausius and Mossotti's relation. A single permittivity is a mean over directions, and the single index and the reflectance follow from the mean electronic permittivity. The principal indices are listed lowest first, and the birefringence is their spread.", "Tensors have x along a and y in the plane of a and b, and a Born tensor is that of the atom at its site's listed position, with a row for each direction of the field. An element's sites are numbered in the structure's order.", "The listed frequencies are harmonic, at Γ and transverse, with each degenerate set given once. Stability away from Γ wasn't calculated.", "The values leave out spin–orbit coupling.", "The remaining notes are on the crystal's structure and ground state.", "In a wide-gap oxide of Ti, V, Nb, Ta, Mo or W, the gap in r²SCAN is typically 0 to 15% below the measured edge of absorption, by our tests."], "caution": "The crystal's structure or ground state is in some doubt; see the notes after the results.", "values": {"static_permittivity": 17.8, "electronic_permittivity": 4.9, "ionic_permittivity": 12.9, "refractive_index": 2.21, "principal_refractive_indices": [2.151, 2.179, 2.311], "birefringence": 0.16, "reflectance_below_the_gap": 0.143, "electronic_polarisability_Å3_per_formula_unit": 8.87, "static_permittivity_tensor": [[17.2, 0, 0.1], [0, 14.3, 0], [0.1, 0, 21.9]], "electronic_permittivity_tensor": [[4.76, 0, 0.09], [0, 4.63, 0], [0.09, 0, 5.33]], "born_charges_e": [{"site": "Zn", "mean": 2.87, "tensor": [[3.36, 0, 0.06], [0, 2.62, 0], [0.02, 0, 2.64]]}, {"site": "W", "mean": 6.18, "tensor": [[5.17, 0, 0.16], [0, 5.82, 0], [0.27, 0, 7.54]]}, {"site": "O1", "mean": -2.17, "tensor": [[-2.38, -1.16, -0.83], [-1.32, -2.28, -0.71], [-0.99, -0.56, -1.85]]}, {"site": "O2", "mean": -2.36, "tensor": [[-1.88, -0.34, 0.72], [-0.27, -1.94, -0.74], [0.84, -0.97, -3.24]]}], "infrared_active_frequencies_cm-1": [143, 156, 178, 240, 261, 278, 321, 341, 431, 455, 510, 547, 658, 756, 860], "permittivity_that_each_adds": [1.95, 1.49, 1.27, 3.35, 1.12, 0.0, 0.45, 0.47, 0.07, 0.15, 0.29, 1.28, 0.39, 0.55, 0.06], "other_optical_frequencies_cm-1": [87, 122, 145, 169, 192, 194, 276, 279, 318, 344, 361, 410, 507, 542, 665, 708, 784, 901], "highest_polar_longitudinal_frequency_cm-1": 897}, "measured": ["The measured highest Raman-active phonon that isn't an LO mode is 906 cm⁻¹, by Raman spectroscopy, on a single crystal (Krutyak et al., 2020).", "The measured static permittivity is about 15, on a polycrystal (quoted by Sun et al., Materials, 2026).", "A measured frequency includes anharmonicity, which a harmonic one leaves out, and a mode that the measurement doesn't see can lie higher.", "A static permittivity can change greatly with temperature where a phonon is soft.", "Measured: highest zone-centre phonon 906.9 cm⁻¹ (Raman scattering).", "Measured: highest zone-centre phonon 908 cm⁻¹ (wolframite, monoclinic, powder, 300 K, Raman scattering).", "Measured: refractive index 2.2.", "Measured: refractive index 2.19 (single crystal, at 633 nm).", "Measured: static permittivity 15 (microwave permittivity).", "Measured: static permittivity 16.6."], "structure": {"cell": {"a": 4.675, "b": 5.725, "c": 4.912, "beta": 90.57}, "sites": [["Zn", "2e", 0, 0.1797, 0.25], ["W", "2f", 0.5, 0.683, 0.25], ["O", "4g", 0.2438, 0.124, 0.5969], ["O", "4g", 0.2832, 0.394, 0.0635]], "relaxed_in": "r²SCAN", "starting_structure": "a measured one from the Crystallography Open Database"}, "ground_state": {"method": "r²SCAN", "program": "dft", "energy_above_hull_meV_per_atom": 0, "magnetic_order": "none"}, "notes_on_the_results": {"notes": ["Of the 12.9 that the ions add to the mean permittivity, 3.35 comes from the vibration at 240 cm⁻¹ (kinetic energy 84% O and 14% W), 1.95 from that at 143 cm⁻¹ (51% Zn, 37% O and 11% W) and 1.49 from that at 156 cm⁻¹ (79% Zn and 15% W). The polar vibrations' mean frequency, weighted by what each adds and taken over inverse squares, is 211 cm⁻¹.", "The lowest optical vibration's kinetic energy is 77% W and 16% Zn, and the highest one's 97% O.", "The structure's symmetry forbids piezoelectricity.", "The remaining notes are on the crystal's structure and ground state.", "Learned potentials relaxed some other structures of this formula and put them higher, and DFT didn't calculate them, so one may still be lower."]}, "run_times": {"this_property": ["r²SCAN DFPT Γ-point phonons, permittivity and Born charges with their ground state (12 atoms, 72 k-points, 288-point k-mesh for the field's response in a reduced basis): 5.0 min on 16 vCPUs (Intel Xeon)."]}}